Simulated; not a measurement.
{"formula": "CsI", "space_group": "Pm-3m", "property": "the optical frequencies, with the atoms that move in each", "method": {"name": "lattice dynamics at Γ, starting from the crystal as relaxed in r²SCAN", "program": "our DFT code", "run_in": "r²SCAN", "as_run": ["Our DFT code calculated the vibrations at Γ by perturbation theory in r²SCAN, for the relaxed crystal."], "in_general": "The harmonic frequencies at the zone centre of the primitive cell are calculated in the ground state's own method and magnetic order, for a metal or an insulator. They leave out the longitudinal shift, anharmonicity and the rest of the zone, so they can't show that a crystal is stable. Against 15 or more crystals' measurements, r²SCAN's and HSE06's highest frequency was typically 2 or 3% off, more if soft. Our DFT code gives the force constants, or VASP the forces on displaced atoms, from which our own scripts take them. The scripts impose the crystal's symmetry and the acoustic sum rule, and find the modes."}, "notes": ["Our DFT code calculated the vibrations at Γ by perturbation theory in r²SCAN, for the relaxed crystal."], "values": {"lowest_optical_vibration_at_Γ_in_cm⁻¹": 57, "highest_vibration_at_Γ_without_the_longitudinal_shift_in_cm⁻¹": 57}, "structure": {"cell": {"a": 4.611}, "sites": [["Cs", "1a", 0, 0, 0], ["I", "1b", 0.5, 0.5, 0.5]], "relaxed_in": "r²SCAN", "starting_structure": "a measured one from the Crystallography Open Database"}, "notes_on_the_results": {"notes": ["Optical vibrations at Γ in cm⁻¹: 57 (×3). Its kinetic energy is 51% I and 49% Cs. In a polar crystal these are the transverse frequencies.", "Each element's frequency in cm⁻¹, if one of its atoms moved in every primitive cell, all in step, with the other atoms held, as a root mean square over sites and directions: Cs 40 and I 41. The root mean square of all the frequencies at Γ, with the three acoustic ones as zero, is 40 cm⁻¹."]}, "run_times": {"this_calculation": ["Our DFT code, r²SCAN DFPT Γ-point phonons with their ground state (2 atoms, 5×5×5 k-mesh): 7 s on 4 vCPUs (Intel Xeon)."]}}